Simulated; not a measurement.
{"formula": "LiSrYSe3", "space_group": "C2/m", "property": "electric field gradients and quadrupole couplings", "method": {"name": "r²SCAN+rVV10", "program": "dft", "known_error": "In our tests on 74 crystals, 83 quadrupole couplings of various elements lay typically 10% from the measured ones, and within 25% four times in five, though small ones can be far off."}, "notes": ["The gradients are for atoms at rest. Vzz is the tensor's principal value of largest size. A coupling is the size of eQVzz/h, for the isotope's tabulated quadrupole moment Q (Stone, IAEA, INDC(NDS)-0833, 2021). A site's number counts its element's sites in the structure's order.", "The remaining notes are on the crystal's structure and ground state.", "The gap in r²SCAN+rVV10 is typically 20 to 30% too narrow, by our tests."], "caution": "Some of these results are doubtful; see the notes after them.", "values": {"sites": {"Li": {"Vzz_1e21_V_per_m2": -0.11, "asymmetry": 0.38, "Vzz_axis": "along c (towards a neighbouring Se)", "isotope": "7Li", "quadrupole_coupling_size_MHz": 0.107, "highest_NQR_line_MHz": 0.055}, "Sr": {"Vzz_1e21_V_per_m2": 3.05, "asymmetry": 0.05, "isotope": "87Sr", "quadrupole_coupling_size_MHz": 22.5, "highest_NQR_line_MHz": 3.74}, "Y": {"Vzz_1e21_V_per_m2": -0.64, "asymmetry": 0.5}, "Se1": {"Vzz_1e21_V_per_m2": 2.43, "asymmetry": 0.96}, "Se2": {"Vzz_1e21_V_per_m2": 2.0, "asymmetry": 0.62}, "Se3": {"Vzz_1e21_V_per_m2": -1.59, "asymmetry": 0.24}, "Se4": {"Vzz_1e21_V_per_m2": -1.39, "asymmetry": 0.34}}}, "structure": {"cell": {"a": 17.644, "b": 4.109, "c": 8.617, "beta": 104.2}, "sites": [["Li", "4i", 0.0035, 0, 0.7009], ["Sr", "4i", 0.3662, 0, 0.9346], ["Y", "4i", 0.3341, 0, 0.4122], ["Se", "2a", 0, 0, 0], ["Se", "2d", 0, 0.5, 0.5], ["Se", "4i", 0.1672, 0, 0.3569], ["Se", "4i", 0.176, 0, 0.8177]], "relaxed_in": "r²SCAN+rVV10", "starting_structure": "a calculated one from the Open Quantum Materials Database"}, "ground_state": {"method": "r²SCAN+rVV10", "program": "dft", "energy_above_hull_meV_per_atom": 13, "magnetic_order": "none"}, "notes_on_the_results": {"notes": ["Where the asymmetry is near 1, Vzz's sign and axis say little."]}, "run_times": {"this_property": ["r²SCAN+rVV10 single point with electric field gradients (12 atoms, 135 k-points): 13 s on 16 vCPUs (Intel Xeon)."]}}